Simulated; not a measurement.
{"formula": "KCoOsP2", "space_group": "I-4m2", "property": "plasma frequency and Fermi velocity", "method": {"name": "r²SCAN", "program": "The DFT code and BoltzTraP2 26.3.1", "known_error": "In our tests on 28 metals, its plasma frequencies missed the measured ones by 13% in the median and were mostly too high, most of all in the magnets Fe and FeSn, at 1.7 and 2.6 times the measured."}, "notes": ["BoltzTraP2 interpolated the bands from 210 irreducible k-points. The sums over the Fermi surface are at 300 K, without spin–orbit coupling. The plasma frequency is Drude's, unscreened. All electrons are taken to have one mean free path λ, which isn't calculated. Correlations that make electrons heavier are left out."], "values": {"plasma_frequency_eV": 2.78, "rms_fermi_velocity_1e5_m_per_s": 4.15, "resistivity_times_mean_free_path_1e-16_ohm_m2": 27.7, "lowest_plasma_frequency_eV": 1.18, "highest_plasma_frequency_eV": 3.3, "resistivity_times_mean_free_path_along_best_axis_1e-16_ohm_m2": 20.3, "resistivity_times_mean_free_path_along_worst_axis_1e-16_ohm_m2": 106}, "structure": {"cell": {"a": 3.808, "c": 13.231}, "sites": [["K", "2a", 0, 0, 0], ["Co", "2c", 0, 0.5, 0.25], ["Os", "2d", 0, 0.5, 0.75], ["P", "4e", 0, 0, 0.343]], "relaxed_in": "r²SCAN", "starting_structure": "a calculated one from the Alexandria database"}, "ground_state": {"method": "r²SCAN", "program": "dft", "energy_above_hull_meV_per_atom": 0, "magnetic_order": "none"}, "notes_on_the_results": {"notes": ["The plasma frequency is 3.30 eV in the ab plane and 1.18 along c, with a root mean square of 2.78. On their own k-mesh, these sums have 0.33 states per eV and atom at the Fermi level.", "The resistivity times λ is 20.3 × 10⁻¹⁶ Ω m² in the ab plane and 106 along c, with a harmonic mean of 27.7."]}, "run_times": {"this_property": ["r²SCAN single point with band energies, 3 runs (5 atoms, 512 k-points): from 26 s (bands at 87 k-points) to 53 s (bands at 320 k-points) on 4 vCPUs (Intel Xeon), summing to 2.0 min.", "BoltzTraP2, band interpolation and Boltzmann transport, 2 runs (5 atoms, 6 bands): 4 s (87 irreducible k-points) and 4 s (210 irreducible k-points) on 4 vCPUs (AMD EPYC).", "Together these used 8.5 vCPU-minutes."]}}